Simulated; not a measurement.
{"formula": "Ba3Ti3O6(BO3)2", "space_group": "P-62m", "property": "quasiparticle band gap", "method": {"name": "G₀W₀ from r²SCAN with the DFT code's correction for the incomplete basis, without phonons or spin–orbit coupling, but for the values that name the coupling", "program": "The DFT code, with the basis correction from", "known_error": "In our tests on 28 compounds of Ti, V or Cr, G₀W₀ from r²SCAN with the basis correction and the self-energy's diagonal alone missed 9 measured band gaps by 0.3 eV on average (by 6% in the median) and by 0.9 at worst, and was too wide in 7 and too narrow in 2. It lay from 0.27 eV below to 2.61 eV above the 19 measured optical gaps, which excitons can lower, and differed from them by 32% in the median. Spin–orbit coupling was included in 24 of those tests."}, "notes": ["For the gap with spin–orbit coupling, each band edge is moved as the coupling moves it in r²SCAN.", "Excitons absorb light below this gap: by some tens of meV in a covalent semiconductor, by up to several tenths of an eV in an oxide, and by 1 to 4 eV where molecular ions or separate groups, such as NO₂⁻ or VO₄³⁻, hold them."], "values": {"band_gap_eV": 3.92, "gap_type": "indirect", "valence_top_at": "A", "conduction_bottom_at": "Γ", "least_direct_gap_eV": 4.47, "least_direct_gap_at": "Γ", "numerical_error_eV": 0.25, "quasiparticle_weight_at_valence_top": 0.74, "quasiparticle_weight_at_conduction_bottom": 0.74, "gap_between_the_same_states_in_r²SCAN_eV": 2.64, "gap_between_the_same_states_with_bare_exchange_eV": 14.9, "band_gap_with_spin_orbit_eV": 3.91, "least_direct_gap_with_spin_orbit_eV": 4.46}, "structure": {"cell": {"a": 8.8, "c": 3.814}, "sites": [["Ba", "3f", 0.4041, 0, 0], ["Ti", "3g", 0.7657, 0, 0.5], ["B", "2d", "1/3", "2/3", 0.5], ["O", "3f", 0.7363, 0, 0], ["O", "3g", 0.1855, 0, 0.5], ["O", "6k", 0.1858, 0.6813, 0.5]], "relaxed_in": "r²SCAN", "starting_structure": "a measured one from the Crystallography Open Database"}, "ground_state": {"method": "r²SCAN", "program": "dft", "energy_above_hull_meV_per_atom": 14, "band_gap_eV": 2.64, "magnetic_order": "none"}, "notes_on_the_results": {"notes": ["On 24 k-points, with the screening and the empty bands cut off at 100 eV, G₀W₀'s gap is an unconverged 4.03 eV between the final edge states. Extrapolating the mesh, from 12 and 24 points, changes that by −0.02 eV. The DFT code's own correction for the incomplete basis, taken from two further runs on that finer mesh, one without it and one with it and with the program's own choice of bands and screening cutoff, changes it by −0.09 eV. The numerical error is about ±0.25 eV, mostly from the basis. The basis's share of that error isn't measured for this crystal, but is taken as 40% of the correction, and at least 0.25 eV.", "The compact d levels of Ti converge very slowly with the basis in GW, so where they form a band edge, the gap rests on the DFT code's correction for that basis, and may be off by a few tenths of an eV. Its accuracy isn't established for Ti, where the error may be larger.", "Spin–orbit coupling changes r²SCAN's gap by under 0.02 eV.", "As is usual, this G₀W₀ takes only the self-energy's diagonal, and linearises the quasiparticle equation. The weights Z are from the runs without the basis correction.", "The DFT code gives the quasiparticle levels and their correction for the basis, and our own scripts extrapolate them in k-points and interpolate them onto a denser mesh of k-points."]}, "run_times": {"this_property": ["G₀W₀@r²SCAN quasiparticle energies with their ground state, 2 runs (20 atoms, 653 bands, 100 eV screening cutoff): 57 s (12 k-points) and 91 s (24 k-points) on 4 vCPUs (AMD EPYC).", "r²SCAN single point with band energies (20 atoms, 54 k-points, bands at 8 k-points): 14 s on 4 vCPUs (Intel Xeon 6975P-C).", "G₀W₀@r²SCAN quasiparticle energies without the basis correction, with their ground state (20 atoms, 24 k-points, 653 bands, 100 eV screening cutoff): 3.7 min on 4 vCPUs (Intel Xeon).", "G₀W₀@r²SCAN quasiparticle energies with the basis correction, with their ground state (20 atoms, 24 k-points, 434 bands, 101 eV screening cutoff): 4.6 min on 4 vCPUs (Intel Xeon).", "r²SCAN+SOC single point with band energies (20 atoms, 54 k-points, with a search for the band edges over many further k-points): 66 s on 16 vCPUs (Intel Xeon).", "Together these used 62 vCPU-minutes."]}}